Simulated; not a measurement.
{"material": "amorphous SiO₂/largely crystalline HfO₂ with an oxide layer of 75% La and 25% Tc", "family": "dipole layers between amorphous silica and largely crystalline hafnia", "design": {"dopant": "La", "codopant": "Tc", "share": 25}, "added_cations_1e14_per_cm2": {"La": 5.44, "Tc": 1.81}, "method": "Learned potentials made this structure. NEP89 quenched the two films, and PET-MAD relaxed them, and then, with every mass set to 25 u, melted the middle of the stack at 5000 K, held it at 3200 K for 4.5 ps, cooled it to 1400 K in 9 ps and then to 100 K, and relaxed it. r²SCAN at 500 eV (PAW, Γ point, dipole correction) then relaxed it for up to 12 steps, towards 0.12 eV/Å. Atoms tagged 0 stayed where the potentials put them, and those tagged 2 moved as one body. The undoped stacks' and crystalline oxides' values were calculated beforehand in the DFT code, with the same PAW files. A threshold shift is the vacuum step of a blank, which is the same stack with a layer of HfO₂, less this stack's. In trials with Tc alone, no chain of bonds joined the silica to the hafnia in 8 of 11 cells. The shift of such a cell is that of two separate faces with the oxide between them, and not of a bonded gate stack.", "check_against_measurements": "This method missed its check: for six elements, differences between mean shifts were 0.32 V off, where 0.25 was allowed and predicting no change gives 0.44. That supports a large change's direction, and not its size. The other quantities are unchecked. No measured shift was compared for Tc.", "limits": "There is no silicon channel, gate metal or fixed charge, and the layer was put at the interface by hand. The potentials have no explicit long-range electrostatics. PET-MAD's energies favour large dipoles more than r²SCAN's do, so it probably exaggerates differences between layers. The slab's free faces can set its gap. The melt's height is fixed by an assumed volume for each oxide, which the added thickness mostly repeats.", "note": "This is one small glass. Its step scatters from glass to glass by 0.6 to 1.2 V, depending on the layer, so only the mean of many is a prediction. A state's shares are as the DFT code divides it among the atoms, and another division would give other shares.", "zero_of_the_shifts": "The blank only adds HfO₂ to HfO₂, which should shift nothing, yet its vacuum step lies 0.26 ± 0.05 V from that of the stack with no layer, for an unknown cause. So the zero of these shifts is unsure by about that much, and those from the blank were mostly more negative than the measured ones.", "threshold_shift_of_all_cells_V": {"mean": -0.511, "standard_error": 0.071, "cells": 113, "mean_from_the_stack_with_no_layer": -0.247}, "r2SCAN": {"vacuum_step_hafnia_less_silica_eV": -1.495, "slab_gap_eV": 1.399, "highest_filled_state_shares": {"Si": 0.01, "O": 0.91, "Hf": 0.01, "Tc": 0.01, "La": 0.06}, "lowest_empty_state_shares": {"Si": 0.0, "O": 0.46, "Hf": 0.01, "Tc": 0.5, "La": 0.03}, "threshold_shift_V": 0.254, "largest_force_left_eV_per_angstrom": 0.126, "dopants": {"La": {"effective_coordination_number": 5.14, "oxygen_bond_angstrom": 2.387, "share_of_its_oxygens_on_Si": 0.21, "share_of_its_oxygens_on_Hf": 0.54}, "Tc": {"effective_coordination_number": 4.52, "oxygen_bond_angstrom": 1.783, "share_of_its_oxygens_on_Si": 0.3, "share_of_its_oxygens_on_Hf": 0.1}}, "Si_O_Si_bridges": 42, "oxygens_on_one_Si": 12, "O_O_bonds": 0}, "structure_from_the_learned_potentials": {"cell_angstrom": [10.5, 10.5, 30.0], "elements": "Si Si O O O O Si Si O Si Si Si O O Si O O O O O Si Si Si O Si Si O O Si Si O Si O O O O O Si Si O O O O O O O O O O O Si O Si O O O Si O O O Si O O O O O O O O Si Si O O O O O Hf Hf Hf O O O Hf O O O O O Hf O Hf O Hf O O O O Hf O O Hf O Hf Hf Hf O O Hf Hf O Hf O O O O O Hf O O O O O Hf Hf Hf O Hf O Hf O O O O O O Hf O O O O O Hf O Hf O Tc La O O La O O La La O Tc La La O O O O O O O O O O", "tags": "111011101000100000101010100111110001000011100110010010100101111001100101112111111212122221212121122212221112112222121112212121122211112222221121111111111111111111111111", "positions_angstrom": [[0.606, 1.418, 10.423], [8.173, 1.063, 9.202], [1.8, 5.643, 9.5], [2.651, 1.291, 7.219], [5.654, 8.5, 12.212], [8.307, 8.471, 12.906], [4.244, 7.881, 11.625], [8.625, 1.405, 6.109], [9.458, 1.897, 13.159], [2.862, 2.906, 7.149], [1.826, 6.92, 8.502], [10.411, 3.842, 6.06], [3.189, 7.076, 12.594], [6.499, 3.457, 7.383], [7.624, 4.631, 7.427], [4.256, 3.054, 6.228], [7.015, 5.874, 6.603], [8.949, 10.359, 5.687], [4.812, 6.644, 10.69], [7.37, 8.236, 5.561], [8.794, 8.561, 14.493], [3.783, 0.12, 7.256], [2.243, 4.137, 9.928], [3.461, 9.398, 6.225], [7.182, 7.942, 11.861], [7.291, 8.768, 8.767], [8.755, 1.414, 7.753], [10.403, 4.268, 13.494], [9.049, 3.551, 13.073], [7.559, 3.867, 10.245], [8.913, 10.082, 14.988], [3.276, 5.401, 12.786], [2.096, 7.242, 5.356], [6.136, 8.044, 7.877], [7.091, 1.838, 5.623], [2.719, 5.225, 14.273], [9.135, 4.276, 6.972], [0.604, 6.722, 5.843], [6.324, 7.329, 6.414], [3.176, 3.6, 8.608], [2.913, 7.837, 19.057], [0.956, 1.143, 11.973], [6.059, 4.259, 10.71], [7.843, 4.937, 8.99], [9.776, 2.42, 5.478], [7.525, 8.207, 10.279], [1.616, 8.315, 9.281], [1.421, 3.504, 6.643], [3.222, 7.095, 7.679], [7.384, 2.328, 9.783], [3.409, 7.758, 6.201], [8.639, 8.682, 7.808], [5.73, 5.56, 11.555], [4.869, 7.239, 5.692], [3.374, 9.109, 11.048], [10.0, 7.893, 5.578], [8.78, 8.806, 6.16], [1.605, 0.345, 9.749], [7.026, 10.352, 9.015], [8.582, 3.874, 11.512], [2.212, 2.569, 20.062], [4.888, 5.132, 12.867], [1.07, 2.959, 10.044], [5.224, 0.85, 7.032], [3.758, 9.966, 8.717], [7.858, 2.334, 17.323], [2.792, 4.464, 11.474], [0.204, 5.249, 5.223], [0.657, 6.54, 7.461], [2.563, 9.564, 9.721], [5.748, 2.313, 6.511], [9.568, 0.968, 10.088], [0.661, 9.493, 21.087], [3.421, 2.53, 21.195], [7.696, 2.517, 24.772], [1.491, 9.587, 17.174], [6.938, 5.913, 19.359], [4.409, 4.372, 20.72], [4.307, 7.835, 20.6], [0.147, 0.426, 18.981], [0.812, 2.55, 20.892], [2.446, 6.022, 24.765], [9.718, 7.658, 20.688], [10.137, 2.52, 24.715], [6.074, 9.876, 14.557], [7.698, 6.016, 24.767], [2.439, 9.521, 24.769], [10.091, 7.773, 22.758], [8.842, 7.769, 24.344], [2.939, 3.32, 16.709], [6.255, 9.517, 23.244], [7.001, 5.635, 17.204], [8.843, 0.766, 24.347], [0.662, 6.052, 21.113], [7.368, 4.264, 22.955], [5.863, 9.599, 21.031], [8.771, 2.419, 20.742], [3.589, 0.768, 24.345], [4.841, 0.767, 22.76], [7.37, 0.765, 22.959], [1.74, 6.074, 19.206], [4.842, 7.766, 22.758], [3.589, 7.77, 24.342], [3.592, 4.269, 24.346], [9.653, 0.571, 20.661], [3.345, 9.671, 20.635], [5.582, 3.349, 16.14], [1.006, 6.022, 23.238], [7.054, 9.277, 19.402], [5.852, 5.946, 21.117], [6.256, 6.016, 23.243], [7.369, 7.768, 22.957], [4.841, 4.268, 22.762], [10.093, 0.768, 22.759], [8.557, 9.34, 20.899], [10.138, 6.021, 24.712], [7.566, 3.907, 16.125], [8.08, 0.544, 19.198], [0.068, 4.949, 18.889], [2.119, 7.772, 22.95], [2.12, 0.772, 22.953], [3.309, 6.056, 20.73], [6.254, 2.514, 23.245], [7.195, 2.39, 19.37], [1.003, 9.522, 23.239], [2.594, 4.026, 19.432], [4.505, 0.821, 20.666], [10.133, 9.522, 24.714], [1.006, 2.52, 23.241], [2.444, 2.521, 24.77], [5.974, 2.529, 21.07], [8.542, 6.007, 20.899], [7.842, 3.71, 14.153], [5.386, 4.439, 18.994], [4.88, 9.517, 24.712], [8.842, 4.266, 24.342], [4.886, 2.517, 24.718], [4.888, 6.021, 24.718], [7.691, 9.518, 24.777], [2.12, 4.27, 22.955], [9.407, 4.717, 16.292], [9.684, 4.347, 20.557], [10.092, 4.266, 22.756], [1.708, 9.541, 19.204], [5.666, 7.697, 19.148], [5.861, 8.891, 15.879], [9.305, 6.751, 17.028], [5.506, 1.066, 18.947], [0.383, 7.776, 19.042], [4.381, 5.144, 16.656], [10.17, 7.778, 14.999], [8.216, 7.632, 19.028], [1.046, 4.203, 15.531], [9.34, 0.53, 16.955], [1.968, 6.205, 17.079], [0.638, 1.355, 13.808], [2.151, 8.199, 15.678], [4.205, 1.599, 16.935], [6.864, 9.51, 17.294], [7.089, 6.325, 12.006], [2.056, 2.295, 13.958], [0.071, 1.897, 15.47], [7.612, 7.848, 15.424], [4.921, 7.401, 15.603], [4.307, 9.66, 16.486], [8.031, 4.224, 19.275], [2.701, 1.243, 19.217], [1.065, 10.242, 14.186]]}, "structure_after_r2SCAN": {"cell_angstrom": [10.5, 10.5, 30.0], "elements": "Si Si O O O O Si Si O Si Si Si O O Si O O O O O Si Si Si O Si Si O O Si Si O Si O O O O O Si Si O O O O O O O O O O O Si O Si O O O Si O O O Si O O O O O O O O Si Si O O O O O Hf Hf Hf O O O Hf O O O O O Hf O Hf O Hf O O O O Hf O O Hf O Hf Hf Hf O O Hf Hf O Hf O O O O O Hf O O O O O Hf Hf Hf O Hf O Hf O O O O O O Hf O O O O O Hf O Hf O Tc La O O La O O La La O Tc La La O O O O O O O O O O", "tags": "111011101000100000101010100111110001000011100110010010100101111001100101112111111212122221212121122212221112112222121112212121122211112222221121111111111111111111111111", "positions_angstrom": [[0.543, 1.498, 10.371], [8.142, 1.068, 9.187], [1.795, 5.66, 9.501], [2.651, 1.291, 7.219], [5.451, 8.37, 12.121], [8.056, 8.467, 12.747], [4.038, 7.775, 11.538], [8.625, 1.405, 6.109], [9.052, 1.633, 12.932], [2.862, 2.906, 7.149], [1.826, 6.92, 8.502], [10.411, 3.842, 6.06], [2.933, 6.966, 12.433], [6.499, 3.457, 7.383], [7.624, 4.631, 7.427], [4.256, 3.054, 6.228], [7.015, 5.874, 6.603], [8.949, 10.359, 5.687], [4.621, 6.548, 10.596], [7.37, 8.236, 5.561], [8.238, 8.695, 14.345], [3.783, 0.12, 7.256], [2.159, 4.118, 9.849], [3.461, 9.398, 6.225], [6.966, 7.836, 11.754], [7.291, 8.768, 8.767], [8.755, 1.414, 7.753], [10.122, 3.782, 13.349], [8.666, 3.268, 12.888], [7.401, 3.846, 10.15], [8.27, 10.216, 14.772], [3.02, 5.314, 12.703], [2.096, 7.242, 5.356], [6.136, 8.044, 7.877], [7.091, 1.838, 5.623], [2.327, 5.152, 14.135], [9.135, 4.276, 6.972], [0.604, 6.722, 5.843], [6.324, 7.329, 6.414], [3.176, 3.6, 8.608], [1.95, 8.072, 18.67], [0.865, 1.521, 11.956], [5.887, 4.2, 10.604], [7.843, 4.937, 8.99], [9.776, 2.42, 5.478], [7.424, 8.109, 10.226], [1.571, 8.353, 9.199], [1.421, 3.504, 6.643], [3.222, 7.095, 7.679], [7.273, 2.305, 9.699], [3.409, 7.758, 6.201], [8.639, 8.682, 7.808], [5.514, 5.47, 11.485], [4.869, 7.239, 5.692], [3.242, 9.075, 11.031], [10.0, 7.893, 5.578], [8.78, 8.806, 6.16], [1.574, 0.375, 9.833], [7.026, 10.352, 9.015], [8.424, 3.845, 11.391], [1.186, 2.776, 19.758], [4.65, 5.075, 12.801], [0.948, 2.99, 9.812], [5.224, 0.85, 7.032], [3.758, 9.966, 8.717], [6.854, 2.582, 16.966], [2.614, 4.327, 11.424], [0.204, 5.249, 5.223], [0.657, 6.54, 7.461], [2.514, 9.588, 9.688], [5.748, 2.313, 6.511], [9.517, 0.987, 10.088], [-0.406, 9.694, 20.727], [2.388, 2.742, 20.883], [6.609, 2.734, 24.39], [0.798, 9.96, 16.901], [5.987, 6.136, 19.034], [3.4, 4.555, 20.338], [3.334, 8.053, 20.202], [-0.888, 0.597, 18.644], [-0.244, 2.774, 20.536], [1.359, 6.239, 24.384], [8.726, 7.898, 20.298], [9.05, 2.737, 24.333], [5.382, 10.05, 14.168], [6.611, 6.233, 24.385], [1.352, 9.738, 24.388], [9.004, 7.99, 22.376], [7.755, 7.986, 23.963], [2.239, 3.528, 16.654], [5.168, 9.734, 22.863], [6.14, 5.756, 16.795], [7.756, 0.983, 23.965], [-0.364, 6.274, 20.734], [6.282, 4.481, 22.574], [4.824, 9.81, 20.62], [7.716, 2.658, 20.386], [2.502, 0.985, 23.963], [3.755, 0.984, 22.378], [6.284, 0.982, 22.577], [0.798, 6.294, 18.883], [3.755, 7.983, 22.376], [2.503, 7.987, 23.96], [2.505, 4.486, 23.965], [8.58, 0.796, 20.304], [2.325, 9.859, 20.322], [4.761, 3.561, 15.53], [-0.081, 6.239, 22.857], [6.071, 9.498, 19.025], [4.832, 6.166, 20.73], [5.169, 6.233, 22.862], [6.283, 7.985, 22.575], [3.755, 4.484, 22.38], [9.006, 0.985, 22.377], [7.508, 9.548, 20.525], [9.052, 6.238, 24.33], [6.747, 4.052, 15.664], [7.027, 0.802, 18.862], [-0.9, 5.168, 18.51], [1.033, 7.99, 22.569], [1.034, 0.988, 22.572], [2.329, 6.278, 20.35], [5.168, 2.731, 22.863], [6.144, 2.656, 19.003], [-0.084, 9.739, 22.858], [1.562, 4.24, 19.154], [3.463, 1.037, 20.26], [9.047, 9.739, 24.332], [-0.081, 2.738, 22.86], [1.358, 2.738, 24.389], [4.914, 2.743, 20.688], [7.533, 6.231, 20.531], [7.376, 3.46, 13.837], [4.48, 4.584, 18.651], [3.794, 9.734, 24.331], [7.756, 4.483, 23.96], [3.8, 2.734, 24.337], [3.801, 6.238, 24.336], [6.604, 9.734, 24.396], [1.034, 4.487, 22.574], [8.615, 4.805, 15.851], [8.682, 4.559, 20.188], [9.005, 4.484, 22.375], [0.75, 9.808, 18.9], [4.7, 7.894, 18.731], [5.161, 9.044, 15.479], [8.471, 6.776, 16.806], [4.463, 1.294, 18.525], [-0.569, 7.988, 18.651], [3.673, 5.352, 16.317], [9.536, 7.891, 14.956], [7.247, 7.842, 18.658], [0.413, 4.3, 15.429], [8.416, 0.831, 16.652], [1.123, 6.317, 16.79], [0.262, 1.434, 13.724], [1.378, 8.407, 15.583], [3.406, 1.805, 16.279], [6.099, 9.732, 16.9], [6.879, 6.223, 11.952], [1.771, 2.164, 14.242], [-0.487, 1.939, 15.328], [6.919, 8.042, 15.132], [4.316, 7.548, 15.127], [3.634, 9.766, 16.116], [7.082, 4.456, 18.894], [1.636, 1.414, 18.973], [0.556, 10.265, 13.969]]}, "run_times": ["melt and quench of 2 cells with the learned potential PET-MAD, 64 runs (168 atoms): 2,134 to 11,784 s each on 4 vCPUs (AMD EPYC, Intel Xeon).", "r²SCAN relaxation, 128 runs (168 atoms): 155 to 1,141 s each on 16 vCPUs (AMD EPYC, Intel Xeon).", "HSE06 single point, 4 runs (168 atoms): 984 to 2,833 s each on 16 vCPUs (AMD EPYC, Intel Xeon)."]}